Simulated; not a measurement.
{"material": "amorphous SiO₂/largely crystalline HfO₂ with an oxide layer of 75% Te and 25% Zr", "family": "dipole layers between amorphous silica and largely crystalline hafnia", "design": {"dopant": "Te", "codopant": "Zr", "share": 25}, "added_cations_1e14_per_cm2": {"Te": 5.44, "Zr": 1.81}, "method": "Learned potentials made this structure. NEP89 quenched the two films, and PET-MAD relaxed them, and then, with every mass set to 25 u, melted the middle of the stack at 5000 K, held it at 3200 K for 4.5 ps, cooled it to 1400 K in 9 ps and then to 100 K, and relaxed it. r²SCAN at 500 eV (PAW, Γ point, dipole correction) then relaxed it for up to 12 steps, towards 0.12 eV/Å. Atoms tagged 0 stayed where the potentials put them, and those tagged 2 moved as one body. The undoped stacks' and crystalline oxides' values were calculated beforehand in the DFT code, with the same PAW files. A threshold shift is the vacuum step of a blank, which is the same stack with a layer of HfO₂, less this stack's.", "check_against_measurements": "This method missed its check: for six elements, differences between mean shifts were 0.32 V off, where 0.25 was allowed and predicting no change gives 0.44. That supports a large change's direction, and not its size. The other quantities are unchecked. No measured shift was compared for Te. No measured shift was compared for Zr.", "limits": "There is no silicon channel, gate metal or fixed charge, and the layer was put at the interface by hand. The potentials have no explicit long-range electrostatics. PET-MAD's energies favour large dipoles more than r²SCAN's do, so it probably exaggerates differences between layers. The slab's free faces can set its gap. The melt's height is fixed by an assumed volume for each oxide, which the added thickness mostly repeats.", "note": "This is one small glass. Its step scatters from glass to glass by 0.6 to 1.2 V, depending on the layer, so only the mean of many is a prediction. A state's shares are as the DFT code divides it among the atoms, and another division would give other shares.", "zero_of_the_shifts": "The blank only adds HfO₂ to HfO₂, which should shift nothing, yet its vacuum step lies 0.26 ± 0.05 V from that of the stack with no layer, for an unknown cause. So the zero of these shifts is unsure by about that much, and those from the blank were mostly more negative than the measured ones.", "threshold_shift_of_all_cells_V": {"mean": -0.697, "standard_error": 0.067, "cells": 126, "mean_from_the_stack_with_no_layer": -0.439}, "r2SCAN": {"vacuum_step_hafnia_less_silica_eV": -1.706, "slab_gap_eV": 4.044, "highest_filled_state_shares": {"Si": 0.03, "O": 0.78, "Hf": 0.0, "Te": 0.18, "Zr": 0.0}, "lowest_empty_state_shares": {"Si": 0.0, "O": 0.4, "Hf": 0.44, "Te": 0.09, "Zr": 0.06}, "threshold_shift_V": 0.101, "largest_force_left_eV_per_angstrom": 0.11, "dopants": {"Te": {"effective_coordination_number": 3.36, "oxygen_bond_angstrom": 1.93, "share_of_its_oxygens_on_Si": 0.37, "share_of_its_oxygens_on_Hf": 0.32}, "Zr": {"effective_coordination_number": 4.86, "oxygen_bond_angstrom": 2.052, "share_of_its_oxygens_on_Si": 0.11, "share_of_its_oxygens_on_Hf": 0.33}}, "Si_O_Si_bridges": 42, "oxygens_on_one_Si": 12, "O_O_bonds": 0}, "structure_from_the_learned_potentials": {"cell_angstrom": [10.5, 10.5, 30.0], "elements": "Si Si O O Si O O Si O Si Si Si O O O O Si Si O O O O Si O O O O O Si O Si O O O O O Si O Si O Si O O O O O O O O O Si O Si Si Si Si O Si O O O O O Si Si O O O O O O Si O Hf O Hf O O O O O O O O O Hf O Hf Hf O O O O O O Hf Hf O Hf Hf O O O O O O Hf Hf O Hf Hf Hf O O Hf O Hf O O Hf O Hf O O Hf Hf O Hf O O O O O O Hf O O O O Hf O Hf O O O O O Te O O O Zr O O O O Zr Te O Te O O O O Te Te Te O", "tags": "011000010001101000101101010110100101011010111000000101110001111011010101222121111121211212211212111121122221112122212222222212112221112211221111111111111111111111111111", "positions_angstrom": [[4.136, 7.156, 6.414], [6.666, 9.858, 11.867], [7.67, 2.833, 11.29], [8.192, 3.64, 8.732], [0.783, 10.255, 6.066], [3.46, 0.611, 9.098], [5.888, 6.121, 8.633], [4.562, 6.103, 11.701], [10.328, 5.417, 8.011], [1.398, 2.364, 6.56], [1.23, 7.497, 5.985], [7.277, 6.246, 12.843], [7.704, 9.323, 10.695], [1.045, 3.868, 6.136], [2.65, 2.728, 10.197], [9.166, 0.664, 8.931], [3.33, 0.616, 7.491], [4.938, 7.411, 9.03], [6.0, 5.509, 12.174], [4.761, 0.127, 6.952], [5.963, 2.399, 13.32], [6.848, 7.065, 14.211], [5.347, 4.935, 7.611], [2.997, 0.669, 11.913], [4.253, 4.158, 8.52], [5.442, 8.9, 12.362], [7.31, 9.97, 7.167], [1.158, 6.732, 10.122], [8.755, 8.103, 10.708], [4.71, 5.647, 6.295], [8.719, 3.486, 10.264], [0.608, 2.029, 7.941], [0.932, 1.259, 5.431], [1.106, 0.565, 10.109], [3.703, 7.352, 7.973], [3.618, 4.958, 11.077], [5.804, 9.42, 7.236], [5.218, 3.015, 10.706], [9.806, 4.954, 12.512], [8.168, 1.87, 6.786], [0.022, 1.427, 9.309], [9.794, 10.191, 6.662], [7.541, 10.243, 13.175], [6.067, 0.714, 11.238], [2.112, 8.272, 12.071], [0.265, 6.257, 5.542], [1.03, 7.616, 7.615], [5.348, 8.243, 6.167], [2.071, 10.156, 7.084], [5.714, 8.797, 8.739], [7.937, 3.423, 7.159], [10.072, 2.59, 10.316], [8.584, 0.428, 7.41], [2.651, 1.072, 10.414], [3.93, 3.712, 10.07], [0.853, 7.382, 11.6], [6.418, 3.913, 6.982], [10.377, 4.962, 6.449], [2.784, 7.264, 5.557], [4.561, 7.258, 10.565], [10.125, 8.441, 11.524], [9.297, 4.838, 10.96], [1.524, 7.07, 17.49], [0.256, 6.779, 8.78], [6.209, 2.245, 11.716], [7.927, 7.063, 11.633], [2.973, 2.084, 6.861], [9.322, 7.509, 9.282], [0.846, 8.879, 5.215], [0.415, 6.147, 12.572], [8.918, 4.305, 6.204], [3.565, 0.48, 17.714], [3.628, 0.34, 24.721], [10.248, 7.338, 23.257], [6.114, 2.088, 22.957], [8.503, 5.539, 20.641], [6.112, 5.587, 22.964], [2.323, 7.587, 20.449], [4.308, 3.833, 20.963], [7.479, 3.881, 21.096], [1.809, 2.368, 19.742], [9.004, 8.537, 15.093], [0.863, 9.086, 22.965], [2.543, 7.848, 14.942], [0.86, 5.589, 22.971], [3.637, 9.085, 20.585], [2.432, 1.456, 17.128], [2.335, 2.089, 24.349], [3.515, 1.985, 20.68], [8.877, 3.837, 24.726], [8.837, 2.093, 22.762], [7.587, 7.563, 20.112], [7.05, 8.113, 16.979], [3.59, 2.095, 22.765], [4.518, 6.11, 18.848], [10.248, 3.838, 23.254], [0.512, 3.846, 19.076], [10.376, 3.606, 13.182], [0.72, 7.106, 19.356], [8.468, 2.235, 20.732], [6.113, 9.087, 22.962], [4.669, 2.682, 15.799], [9.986, 3.811, 21.016], [3.589, 9.086, 22.769], [3.626, 3.837, 24.724], [8.835, 5.587, 22.769], [2.334, 5.587, 24.354], [0.922, 0.428, 19.534], [6.235, 5.779, 16.726], [8.826, 9.173, 20.548], [2.334, 9.086, 24.352], [6.182, 7.252, 18.633], [8.877, 0.34, 24.716], [8.875, 7.338, 24.727], [7.583, 9.086, 24.35], [9.951, 7.302, 21.098], [10.251, 0.338, 23.249], [6.435, 3.836, 24.775], [3.585, 5.587, 22.767], [7.585, 2.089, 24.346], [3.625, 7.337, 24.722], [5.001, 0.338, 23.251], [6.438, 0.34, 24.775], [1.185, 3.836, 24.781], [2.528, 3.177, 16.091], [7.583, 5.586, 24.352], [7.16, 1.004, 15.645], [6.216, 0.305, 19.527], [1.188, 0.339, 24.775], [1.185, 7.34, 24.785], [6.435, 7.338, 24.778], [10.076, 0.385, 21.075], [4.832, 0.357, 21.143], [3.979, 6.768, 13.064], [4.997, 3.837, 23.25], [8.837, 9.084, 22.767], [2.287, 0.195, 20.964], [9.829, 5.591, 19.05], [0.863, 2.09, 22.962], [4.998, 7.336, 23.251], [5.223, 9.012, 19.191], [3.604, 5.75, 20.571], [4.757, 7.364, 21.186], [1.823, 5.229, 19.761], [7.509, 0.288, 21.057], [4.411, 1.364, 18.88], [9.801, 1.987, 18.986], [3.14, 6.952, 16.512], [2.02, 2.453, 14.344], [9.704, 0.73, 16.273], [3.088, 5.148, 15.987], [8.92, 10.446, 14.595], [7.056, 2.106, 19.138], [4.656, 10.491, 16.642], [10.474, 9.076, 19.241], [7.948, 10.189, 18.626], [8.384, 1.436, 17.473], [3.576, 8.625, 13.252], [7.878, 3.444, 17.021], [6.302, 4.172, 17.75], [2.692, 9.895, 18.623], [8.47, 5.286, 13.395], [0.996, 3.739, 17.196], [7.133, 5.378, 19.034], [8.002, 7.033, 15.772], [1.042, 2.069, 12.786], [5.374, 1.189, 14.888], [10.431, 0.73, 13.479]]}, "structure_after_r2SCAN": {"cell_angstrom": [10.5, 10.5, 30.0], "elements": "Si Si O O Si O O Si O Si Si Si O O O O Si Si O O O O Si O O O O O Si O Si O O O O O Si O Si O Si O O O O O O O O O Si O Si Si Si Si O Si O O O O O Si Si O O O O O O Si O Hf O Hf O O O O O O O O O Hf O Hf Hf O O O O O O Hf Hf O Hf Hf O O O O O O Hf Hf O Hf Hf Hf O O Hf O Hf O O Hf O Hf O O Hf Hf O Hf O O O O O O Hf O O O O Hf O Hf O O O O O Te O O O Zr O O O O Zr Te O Te O O O O Te Te Te O", "tags": "011000010001101000101101010110100101011010111000000101110001111011010101222121111121211212211212111121122221112122212222222212112221112211221111111111111111111111111111", "positions_angstrom": [[4.136, 7.156, 6.414], [6.738, 10.001, 11.778], [7.775, 3.004, 11.301], [8.192, 3.64, 8.732], [0.783, 10.255, 6.066], [3.46, 0.611, 9.098], [5.888, 6.121, 8.633], [4.547, 6.174, 11.737], [10.328, 5.417, 8.011], [1.398, 2.364, 6.56], [1.23, 7.497, 5.985], [7.295, 6.38, 12.743], [7.787, 9.417, 10.654], [1.045, 3.868, 6.136], [2.716, 2.75, 10.212], [9.166, 0.664, 8.931], [3.33, 0.616, 7.491], [4.938, 7.411, 9.03], [5.966, 5.591, 12.265], [4.761, 0.127, 6.952], [6.085, 2.597, 13.243], [7.05, 7.388, 14.018], [5.347, 4.935, 7.611], [3.065, 0.674, 11.88], [4.253, 4.158, 8.52], [5.5, 9.044, 12.21], [7.31, 9.97, 7.167], [1.161, 6.726, 10.109], [8.745, 8.126, 10.631], [4.71, 5.647, 6.295], [8.807, 3.585, 10.229], [0.608, 2.029, 7.941], [0.932, 1.259, 5.431], [1.118, 0.604, 10.127], [3.703, 7.352, 7.973], [3.618, 4.997, 11.124], [5.804, 9.42, 7.236], [5.313, 3.166, 10.664], [9.863, 5.048, 12.473], [8.168, 1.87, 6.786], [0.022, 1.43, 9.307], [9.794, 10.191, 6.662], [7.584, 10.417, 13.101], [6.182, 0.876, 11.145], [2.107, 8.392, 11.922], [0.265, 6.257, 5.542], [1.03, 7.616, 7.615], [5.348, 8.243, 6.167], [2.071, 10.156, 7.084], [5.714, 8.797, 8.739], [7.937, 3.423, 7.159], [10.118, 2.637, 10.284], [8.584, 0.428, 7.41], [2.672, 1.096, 10.402], [3.96, 3.774, 10.086], [0.88, 7.412, 11.571], [6.418, 3.913, 6.982], [10.377, 4.962, 6.449], [2.784, 7.264, 5.557], [4.553, 7.281, 10.556], [10.072, 8.371, 11.543], [9.44, 4.933, 10.892], [2.029, 7.412, 17.295], [0.256, 6.779, 8.78], [6.316, 2.4, 11.652], [7.807, 7.045, 11.378], [2.973, 2.084, 6.861], [9.35, 7.568, 9.216], [0.846, 8.879, 5.215], [0.536, 6.176, 12.585], [8.918, 4.305, 6.204], [3.902, 0.816, 17.537], [4.118, 0.837, 24.445], [10.738, 7.835, 22.981], [6.604, 2.586, 22.681], [8.964, 6.056, 20.354], [6.601, 6.085, 22.688], [2.794, 8.025, 20.277], [4.791, 4.314, 20.71], [7.935, 4.397, 20.721], [2.247, 2.898, 19.555], [9.089, 8.817, 15.064], [1.352, 9.583, 22.689], [2.636, 8.187, 14.788], [1.35, 6.086, 22.694], [4.038, 9.588, 20.348], [2.628, 1.735, 17.118], [2.825, 2.586, 24.073], [3.971, 2.483, 20.413], [9.366, 4.334, 24.45], [9.327, 2.591, 22.486], [8.044, 7.997, 20.05], [7.13, 8.207, 16.86], [4.08, 2.592, 22.489], [4.974, 6.493, 18.585], [10.737, 4.335, 22.978], [0.944, 4.331, 18.865], [10.343, 3.666, 13.164], [1.208, 7.604, 19.118], [8.928, 2.714, 20.469], [6.602, 9.584, 22.686], [4.818, 2.818, 15.638], [10.437, 4.283, 20.761], [4.078, 9.583, 22.492], [4.116, 4.335, 24.448], [9.324, 6.084, 22.493], [2.824, 6.084, 24.078], [1.404, 0.929, 19.22], [6.59, 5.746, 16.007], [9.312, 9.683, 20.28], [2.823, 9.584, 24.076], [6.508, 7.763, 18.726], [9.366, 0.838, 24.44], [9.365, 7.835, 24.451], [8.072, 9.584, 24.074], [10.451, 7.803, 20.837], [10.74, 0.836, 22.973], [6.925, 4.334, 24.499], [4.075, 6.084, 22.491], [8.074, 2.586, 24.07], [4.115, 7.834, 24.446], [5.49, 0.836, 22.975], [6.927, 0.837, 24.499], [1.675, 4.334, 24.505], [2.776, 3.421, 15.885], [8.072, 6.084, 24.076], [7.389, 1.294, 15.553], [6.67, 0.778, 19.321], [1.677, 0.836, 24.499], [1.675, 7.837, 24.509], [6.924, 7.836, 24.502], [10.548, 0.873, 20.797], [5.292, 0.862, 20.898], [3.976, 6.982, 13.021], [5.487, 4.335, 22.974], [9.326, 9.581, 22.491], [2.748, 0.72, 20.698], [10.304, 6.102, 18.808], [1.352, 2.587, 22.686], [5.487, 7.833, 22.975], [5.602, 9.56, 18.965], [4.04, 6.2, 20.317], [5.292, 7.823, 20.841], [2.281, 5.69, 19.519], [7.975, 0.786, 20.838], [4.796, 1.76, 18.607], [10.234, 2.426, 18.737], [3.491, 7.189, 16.143], [2.074, 2.58, 14.277], [10.019, 1.041, 16.002], [3.29, 5.39, 15.647], [9.024, 10.657, 14.465], [7.491, 2.531, 18.882], [4.865, 10.725, 16.416], [10.947, 9.566, 18.975], [8.371, 10.544, 18.447], [8.83, 1.86, 17.231], [3.589, 8.878, 13.041], [8.377, 3.822, 16.799], [6.774, 4.584, 17.446], [3.098, 10.21, 18.471], [8.514, 5.443, 13.289], [1.302, 4.078, 16.981], [7.624, 5.925, 18.571], [8.129, 7.202, 15.616], [1.098, 2.252, 12.709], [5.602, 1.347, 14.75], [10.515, 0.854, 13.248]]}, "run_times": ["melt and quench of 2 cells with the learned potential PET-MAD, 64 runs (168 atoms): 2,189 to 7,628 s each on 4 vCPUs (AMD EPYC, Intel Xeon).", "r²SCAN relaxation, 128 runs (168 atoms): 124 to 956 s each on 16 vCPUs (AMD EPYC, Intel Xeon).", "HSE06 single point, 3 runs (168 atoms): 392 to 545 s each on 16 vCPUs (AMD EPYC)."]}